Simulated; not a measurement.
{"formula": "C10H14CuN4O12", "space_group": "P-1", "property": "relaxed structure and formation energy", "method": {"name": "r²SCAN+rVV10", "program": "dft", "known_error": "On molecular and organic crystals with hydrogen in our tests, none with a Hubbard U, it put 14 formation energies 0.1 eV per atom below their measured enthalpies, and made volumes 5% too small, on average. Its competing phases and elements may have used any of our builds. Put on one zero, their energies agreed within 0.13 meV per atom in nine of ten, but about one magnetic run in fifty ended in another state."}, "notes": ["The hull is built from a list of measured and predicted phases of these elements, in the same method. Most of those were relaxed by a learned potential and then loosely by DFT, which in a few left the potential's cell as it was.", "In our tests the cohesive energies of 22 transition metals missed by 0.4 eV per atom on average, and a compound carries its elements' errors in proportion.", "The formation energy leaves out zero-point energy, which matters with so much hydrogen, and in our tests those of compounds rich in N–H bonds lay 0.06 to 0.19 eV per atom below their measured enthalpies.", "The cohesive energy is relative to free atoms, and not to free molecules.", "An organic compound can lie far above the hull and still keep, since its bonds change only over high barriers.", "The groups are judged by their atoms' distances, and leave out bonds to metals.", "A label such as C1 counts that element's sites, in the structure's order.", "The formation energy is relative to fcc Cu, graphite, O₂ molecules, N₂ molecules and H₂ molecules.", "Our list of phases has no other structure of this formula, so none was compared.", "r²SCAN binds monovalent Cu in oxides too weakly against divalent Cu and the metal, by about 0.1 eV for each Cu atom in our test against measurement. So it makes Cu₂O unstable against CuO and Cu, though the real one is stable.", "Without a U, the gap in r²SCAN+rVV10 of a compound with moments on an open d shell can be several times too narrow.", "r²SCAN+rVV10 can choose the wrong magnetic order, or give one to a crystal that really has none."], "caution": "Some of these results are doubtful; see the notes after them.", "structure": {"cell": {"a": 4.953, "b": 6.28, "c": 13.725, "alpha": 93.43, "beta": 105.84, "gamma": 113.66}, "sites": [["Cu", "1a", 0, 0, 0], ["C", "2i", 0.0674, 0.8761, 0.1925], ["C", "2i", 0.1527, 0.794, 0.6199], ["C", "2i", 0.2536, 0.92, 0.295], ["C", "2i", 0.269, 0.2583, 0.8657], ["C", "2i", 0.4527, 0.9212, 0.7029], ["O", "2i", 0.0774, 0.6838, 0.9103], ["O", "2i", 0.0768, 0.3368, 0.3595], ["O", "2i", 0.1636, 0.836, 0.5291], ["O", "2i", 0.3296, 0.4024, 0.6177], ["O", "2i", 0.3467, 0.233, 0.9599], ["O", "2i", 0.4564, 0.3815, 0.8243], ["N", "2i", 0.2411, -0.001, 0.137], ["N", "2i", 0.4716, 0.8797, 0.7994], ["H", "2i", 0.0497, 0.2606, 0.5271], ["H", "2i", 0.131, 0.4499, 0.1132], ["H", "2i", 0.1921, 0.8501, 0.3595], ["H", "2i", 0.2258, 0.6507, 0.9626], ["H", "2i", 0.2941, 0.7785, 0.8268], ["H", "2i", 0.3644, 0.3866, 0.6901], ["H", "2i", 0.4643, 0.5142, 0.389]], "relaxed_in": "r²SCAN+rVV10", "before_relaxation": {"source": "a measured one from the Crystallography Open Database", "space_group": "P-1", "cell": {"a": 5.023, "b": 6.476, "c": 13.392, "alpha": 99.74, "beta": 96.17, "gamma": 108.99}, "sites": [["Cu", "1a", 0, 0, 0], ["C", "2i", 0.0704, 0.8925, 0.1911], ["C", "2i", 0.1497, 0.7869, 0.6173], ["C", "2i", 0.2576, 0.9403, 0.2931], ["C", "2i", 0.266, 0.2423, 0.8689], ["C", "2i", 0.4511, 0.9084, 0.702], ["O", "2i", 0.0732, 0.6866, 0.9107], ["O", "2i", 0.0826, 0.3398, 0.3678], ["O", "2i", 0.1658, 0.8301, 0.529], ["O", "2i", 0.3315, 0.3832, 0.6222], ["O", "2i", 0.3438, 0.2188, 0.9607], ["O", "2i", 0.4479, 0.3616, 0.8287], ["N", "2i", 0.2451, 0.0136, 0.1385], ["N", "2i", 0.4676, 0.8681, 0.7964], ["H", "2i", 0.022, 0.256, 0.527], ["H", "2i", 0.085, 0.42, 0.104], ["H", "2i", 0.188, 0.865, 0.343], ["H", "2i", 0.242, 0.692, 0.958], ["H", "2i", 0.335, 0.785, 0.811], ["H", "2i", 0.357, 0.361, 0.678], ["H", "2i", 0.498, 0.552, 0.376]]}}, "values": {"formation_energy_eV_per_atom": -0.697, "energy_above_hull_meV_per_atom": 147, "cohesive_energy_eV_per_atom": 4.78, "band_gap_eV": 1.87, "gap_is_direct": true, "least_direct_gap_eV": 1.87, "density_g_per_cm3": 2.01, "volume_Å3_per_atom": 9.0, "magnetic_order": "ferromagnetic", "kind_of_order_is_decided_in_this_method": false, "net_moment_μB_per_formula_unit": 1.0, "covalent_groups_of_non_metals_per_formula_unit": {"C5H3N2O4": 2, "H2O": 4}, "dimensions_of_bonding": 0, "is_polar": false, "nearest_neighbours_Å": {"O–H": 0.97, "N–H": 1.04, "C–H": 1.07, "C–O": 1.22, "N–N": 1.32, "C–N": 1.35, "Cu–N": 1.93}, "neighbours": {"Cu": "2 N at 1.93 Å and 4 O (2 at 2.00 and 2 at 2.49 Å) [CuN₂O₄ octahedron, uneven bonds, angles 82 to 98°]", "C1 and C5": "1 N at 1.35 Å and 2 C at 1.39 to 1.48 Å", "C2 and C4": "2 O at 1.22 to 1.30 Å (124 to 127° apart) and 1 C at 1.47 to 1.48 Å", "C3": "1 H at 1.07 Å and 2 C at 1.39 and 1.40 Å (C–C–C 104°)", "O1": "2 H at 0.97 and 0.98 Å (112° apart) and 1 Cu at 2.49 Å", "O2 and O6": "1 C at 1.22 to 1.24 Å", "O3": "1 H at 1.03 Å and 1 C at 1.30 Å", "O4": "2 H at 0.98 Å (106° apart)", "O5": "1 C at 1.28 Å and 1 Cu at 2.00 Å (C–O–Cu 115°)", "N1": "1 N at 1.32 Å, 1 C at 1.35 Å (N–N–C 107°) and 1 Cu at 1.93 Å", "N2": "1 H at 1.04 Å, 1 N at 1.32 Å and 1 C at 1.35 Å (N–N–C 111°)", "H1": "1 O at 1.03 Å, facing 1 O at 1.48 Å (O–H···O 172°)", "H2, H4 and H6": "1 O at 0.97 to 0.98 Å, facing 1 O at 1.78 to 1.89 Å (O–H···O 143 to 175°)", "H3": "1 C at 1.07 Å", "H5": "1 N at 1.04 Å, facing 1 O at 1.75 Å (N–H···O 160°)", "H7": "1 O at 0.98 Å, facing 1 O at 1.70 Å (O–H···O 161°)"}, "shortest_distances_of_other_pairs_Å": {"Cu–C": 2.77}, "lowest_mixture_of_other_formulas": [{"formula": "NH4HCO3", "space_group": "Pccn", "share_of_atoms": 0.61, "formation_energy_eV_per_atom": -0.965, "structure_is_from": "the Materials Project"}, {"formula": "C3H3O3N3", "space_group": "C2/c", "share_of_atoms": 0.146, "formation_energy_eV_per_atom": -0.711, "structure_is_from": "the Materials Project"}, {"formula": "CO2", "space_group": "Pa-3", "share_of_atoms": 0.11, "formation_energy_eV_per_atom": -1.384, "structure_is_from": "the Materials Project"}, {"formula": "C", "share_of_atoms": 0.11}, {"formula": "Cu", "share_of_atoms": 0.024}], "energy_above_that_mixture_meV_per_atom": 147}, "measured": ["The calculation began from the structure of COD 7013819 (King et al., Dalton transactions, 2004, doi:10.1039/b315067d)."], "notes_on_the_results": {"notes": ["DFT reaches this structure both by itself and after a learned potential has taken the relaxation's first steps. No distortion of lower symmetry was looked for, except any that an order of spins or orbitals brings, so the crystal may be unstable against one.", "Another state ties with parallel spins, which are shown by convention.", "The lowest orders that were compared lie within 1 meV per magnetic atom of each other, so in this method the crystal would order only below about 10 K, if at all, unless other pairs of spins couple more strongly.", "Its volume ends 8% smaller than in the measured structure from which it began. The calculation leaves out thermal and zero-point expansion.", "The strongest bonds, judged by their lengths, form separate CuC₁₀O₁₀N₄H₁₀ and H₂O groups, and the shortest contact between those is O–H at 1.48 Å. Between atoms other than H it is O–O at 2.51 Å.", "The magnetic order is undecided, since the lowest states are too close to rank with confidence.", "The gap depends on the order: in r²SCAN+rVV10 and on the same k-points, another state, with opposed spins and no net moment, has a gap that is 0.06 eV wider.", "The band gap is direct, at the zone-boundary point k = (0, 0, 0.5). Both edges of the gap belong to the minority spin. Here k is in the reciprocal axes of the conventional cell."]}, "run_times": {"relaxation_and_ground_state": ["The learned potential PET-MAD, first guess at the structure, which DFT may not use (41 atoms): 25 s on 4 vCPUs (AMD EPYC).", "r²SCAN+rVV10 single point, 24 runs: from 6 s (41 atoms, 24 k-points, light settings) to 46 s (41 atoms, 72 k-points, spin-polarised, light settings) on 16 vCPUs (Intel Xeon), summing to 7.2 min.", "r²SCAN+rVV10 relaxation, 9 runs (spin-polarised): from 16 s (41 atoms, 24 k-points, 2 steps) to 4.0 min (82 atoms, 16 k-points, 16 steps) on 16 vCPUs (Intel Xeon), summing to 11 min.", "r²SCAN+rVV10 single point with band energies, 2 runs (41 atoms, 128 k-points, spin-polarised): 59 s (bands at 17 k-points) and 98 s (bands at 128 k-points) on 16 vCPUs (Intel Xeon).", "Together these used 5.6 vCPU-hours."]}}